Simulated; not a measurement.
{"formula": "Th2Se5", "space_group": "Pbcn", "property": "point defect", "of": {"defect": "F on Se's site", "site": ["Se", "8d", 0.1325, 0.3927, 0.1162]}, "method": {"name": "DD-RSH-CAM supercell at one k-point, with the atoms held where r²SCAN left them after a search in PBEsol, and corrected for its size", "program": "VASP 6.6.1, with our DFT code for the band gap and the permittivities, and pydefect 0.10.1 for the correction", "known_error": "Seventeen donors' levels were 0.19 eV from measured ones on average, but the six deeper than 0.1 eV were 0.4 off and the worst 1.7."}, "notes": ["Only the nearest neighbours are listed, so longer bonds may be left out."], "caution": "Some of these results are doubtful; see the notes after them.", "values": {"host_band_gap_eV": 1.27}, "structure": {"cell": {"a": 8.029, "b": 10.722, "c": 8.041}, "sites": [["Th", "8d", 0.262, 0.1471, -0.0129], ["Se", "4c", 0, 0.7496, 0.25], ["Se", "8d", 0.11, 0.1021, 0.3596], ["Se", "8d", 0.1325, 0.3927, 0.1162]], "relaxed_in": "r²SCAN", "starting_structure": "a measured one from the Crystallography Open Database"}, "ground_state": {"method": "r²SCAN", "program": "our DFT code", "energy_above_hull_meV_per_atom": 0, "magnetic_order": "none"}, "notes_on_the_results": {"notes": ["Charges from +1 to −1 were calculated, in a supercell of 56 atoms whose images lie 11.4 Å apart. There, at one mean-value k-point, away from Γ, VASP relaxed 13 defect structures with PBEsol, and then, with r²SCAN, the best at each charge that the defect held. A relaxation stops, often at its first step in the second functional, once it is predicted to gain under 4 meV more in the first or 8 meV in the second, and that gain is counted. One that runs out of steps may have up to 50 meV left. The size correction (after Kumagai and Oba) uses a static permittivity of 19 to 90 by axis. Of three sites it is on the one that is lowest at a charge of +1, by 0.00 and 0.00 eV in PBEsol. Its other charges were started only there, and on another site its levels may differ.", "VASP then ran DD-RSH-CAM on four of the defect's structures and on the perfect cell, with the atoms held. Those are the states that were stable in r²SCAN or might become so, and the hybrid hasn't tested any other charge. The valence-band top is the perfect cell's highest level, moved by r²SCAN's step from its k-point to the true top, and the gap of 1.3 eV is DD-RSH-CAM's by our DFT code. These values leave out spin–orbit coupling, which narrows the ground state's gap by 0.03 eV. DD-RSH-CAM's share of exact exchange falls from 100% at short range to 5% at long range, which is the inverse of the crystal's electronic permittivity, and is half way between at 0.4 Å. Where a band edge is made of f levels, DD-RSH-CAM's gap can be far too wide. In our tests of CeO₂ and ThO₂, whose f shells are empty, it is 5.0 and 7.3 eV, where HSE06 gives 3.6 and 6.1.", "As the Fermi level rises through the gap, the defect's charge goes from +1 to −1. (+1/−1) lies 0.41 eV above the valence-band top and 0.86 eV below the conduction-band bottom. It takes more than one electron at once (negative U), and there the charge 0 lies 0.14 eV higher.", "Counting from the valence-band top, the study from r²SCAN's energies, in HSE06's gap of 1.4 eV, has (+1/−1) at 0.33 eV. That puts (+1/−1) 1.03 eV below HSE06's conduction-band bottom.", "At a charge of +1, it has 1 Th at 2.22 Å and 4 Se at 2.95 to 3.20 Å, where Se had 4 Se at 2.92 to 3.50 Å and 4 Th at 3.02 to 3.13 Å (of which 3 Th are now 3.38 to 3.57 Å away), and lies 0.6 Å off the site. At a charge of −1, it has 2 Th at 2.31 to 2.38 Å and 3 Se at 2.72 to 2.86 Å, where Se had 4 Se at 2.92 to 3.50 Å and 4 Th at 3.02 to 3.13 Å (of which 2 Th are now 3.98 to 4.06 Å away and 1 Se is now 3.83 Å away), and lies 1.1 Å off the site.", "Much of the conduction-band bottom lies on Th, whose 5f levels r²SCAN misplaces, so the defect's levels are less sure than usual.", "The remaining notes are on the crystal's structure and ground state.", "At its size, the gap in r²SCAN is typically 20 to 40% too narrow, by our tests, and can be under half the real one."]}, "run_times": {"this_property": ["Our DFT code, r²SCAN DFPT permittivity and Born charges with their ground state (28 atoms, 36 k-points, 800-point k-mesh for the field's response in a reduced basis): 13 min on 32 vCPUs (AMD EPYC).", "Our DFT code, RPA@r²SCAN dielectric matrix at one q-point with its ground state (28 atoms, 1 k-point, 2,888 empty bands, 100 eV screening cutoff): 1.9 min on 16 vCPUs (AMD EPYC).", "Our DFT code, DD-RSH-CAM single point (28 atoms, 24 k-points): 5.9 min on 32 vCPUs (AMD EPYC).", "Our DFT code, DD-RSH-CAM's screened stand-in single point with band energies (28 atoms, 24 k-points, bands at 4 k-points): 12 min on 32 vCPUs (Intel Xeon).", "Our DFT code, r²SCAN single point (28 atoms, 3×3×3 k-mesh): 20 s on 4 vCPUs (Intel Xeon).", "Our DFT code, r²SCAN single point (28 atoms, 72 k-points): 17 s on 16 vCPUs (AMD EPYC).", "Our DFT code, HSE06 single point with band energies (28 atoms, 24 k-points, bands at 4 k-points): 80 min on 32 vCPUs (Intel Xeon).", "Our DFT code, r²SCAN single point with band energies (28 atoms, 36 k-points, bands at 4 k-points): 14 s on 16 vCPUs (AMD EPYC).", "Our DFT code, r²SCAN DFPT Γ-point phonons, permittivity and Born charges with their ground state (28 atoms, 36 k-points, 800-point k-mesh for the field's response in a reduced basis): 44 min on 32 vCPUs (Intel Xeon).", "pydefect, finite-size charge corrections, 23 runs: 2 to 4 s each on 4 vCPUs, summing to 60 s.", "Its runs, timed or not, include those on the perfect crystal, and the semilocal search for the defect's structures."]}}